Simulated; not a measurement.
{"formula": "InAlS3", "space_group": "P2_1/m", "property": "spin–orbit splittings at the band edges", "method": {"name": "r²SCAN with spin–orbit coupling", "program": "dft", "known_error": "In our tests on 11 semiconductors with no atom heavier than tellurium, r²SCAN's split-off energies were typically 5% under the measured ones (in Carrier and Wei, arXiv:cond-mat/0403409), while its gaps are usually too narrow, and its spin splittings have had only one test against measurement (Sakano et al., arXiv:1205.3005)."}, "notes": ["The bands, and so the gap, were made self-consistent with spin–orbit coupling, with no atom moved.", "The crystal has an inversion, which with time reversal keeps every level twofold, so no band's spins are split.", "Coordinates of k are in the reciprocal axes of the conventional cell.", "The remaining notes are on the crystal's structure and ground state.", "The gap in r²SCAN+rVV10 is typically 20 to 30% too narrow, by our tests."], "caution": "The crystal's structure or ground state is in some doubt; see the notes after the results.", "values": {"r²SCAN_gap_without_the_coupling_eV": 2.2, "r²SCAN_gap_with_the_coupling_eV": 2.2, "valence_top_at": "near k = (0, 0.11, 0)", "conduction_bottom_at": "Γ", "valence_spin_splitting_meV": 0, "valence_spin_splitting_coefficient_α_eV_Å": 0, "conduction_spin_splitting_meV": 0, "conduction_spin_splitting_coefficient_α_eV_Å": 0}, "structure": {"cell": {"a": 6.4, "b": 3.654, "c": 9.47, "beta": 97.72}, "sites": [["In", "2e", 0.0138, 0.25, 0.2613], ["Al", "2e", 0.4591, 0.25, 0.8324], ["S", "2e", 0.172, 0.25, 0.6373], ["S", "2e", 0.3902, 0.25, 0.2854], ["S", "2e", 0.717, 0.25, 0.047]], "relaxed_in": "r²SCAN+rVV10", "starting_structure": "a calculated one from the Alexandria database"}, "ground_state": {"method": "r²SCAN+rVV10", "program": "dft", "energy_above_hull_meV_per_atom": 96, "magnetic_order": "none"}, "notes_on_the_results": {"notes": ["Without the coupling, neither edge is a threefold level that lies clear of the other bands, so no split-off energy is given.", "The remaining notes are on the crystal's structure and ground state.", "Another structure of this formula, one from the Materials Project in space group P6_1, lies 92 meV per atom below the crystal."]}, "run_times": {"this_property": ["r²SCAN single point, 2 runs (10 atoms): 6 s (48 k-points) and 11 s (168 k-points) on 4 vCPUs (Intel Xeon).", "r²SCAN single point with band energies (10 atoms, 48 k-points, bands at 103 k-points): 6 s on 16 vCPUs (Intel Xeon).", "r²SCAN single point with band energies (10 atoms, 48 k-points, bands at 14 k-points): 10 s on 4 vCPUs (Intel Xeon).", "r²SCAN+SOC single point with band energies (10 atoms, 48 k-points, with a search for the band edges over many further k-points): 8 s on 16 vCPUs (AMD EPYC).", "Together these used 5.5 vCPU-minutes."]}}